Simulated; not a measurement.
{"formula": "AgBiMoO5", "space_group": "C2/c", "property": "electric field gradients and quadrupole couplings", "method": {"name": "r²SCAN", "program": "dft", "known_error": "In our tests on 74 crystals, 83 quadrupole couplings of various elements lay typically 10% from the measured ones, and within 25% four times in five, though small ones can be far off."}, "notes": ["The gradients are for atoms at rest. Vzz is the tensor's principal value of largest size. A coupling is the size of eQVzz/h, for the isotope's tabulated quadrupole moment Q (Stone, IAEA, INDC(NDS)-0833, 2021, and for Bi arXiv:2503.19488). A site's number counts its element's sites in the structure's order. The gradients are calculated with harder PAW data than usual, which can change the gradients at elements other than Bi by about a tenth.", "Spin–orbit coupling is left out, which can move the gradients at and beside Bi. In our tests it moved some heavy elements' by next to nothing, and Bi's in Bi₂Se₃ by over half.", "The remaining notes are on the crystal's structure and ground state.", "r²SCAN puts Cu's and Ag's filled d levels too high, so such a compound's gap is typically 0.8 to 1.5 eV too narrow, and can close."], "caution": "Some of these results are doubtful; see the notes after them.", "structure": {"cell": {"a": 8.715, "b": 9.2, "c": 8.541, "beta": 118.55}, "sites": [["Ag", "4e", 0, 0.3027, 0.25], ["Bi", "4a", 0, 0, 0], ["Mo", "4e", 0, 0.6359, 0.25], ["O", "4e", 0, 0.0729, 0.25], ["O", "8f", 0.013, 0.2515, 0.5897], ["O", "8f", 0.187, 0.4785, 0.8541]], "relaxed_in": "r²SCAN", "starting_structure": "a calculated one from the Alexandria database"}, "values": {"sites": {"Ag": {"Vzz_1e21_V_per_m2": -14.7, "asymmetry": 0.34}, "Bi": {"Vzz_1e21_V_per_m2": -70.0, "asymmetry": 0.12, "Vzz_axis": "towards a neighbouring O", "isotope": "209Bi", "quadrupole_coupling_size_MHz": 714, "highest_NQR_line_MHz": 119}, "Mo": {"Vzz_1e21_V_per_m2": -0.73, "asymmetry": 0.63, "isotope": "95Mo", "quadrupole_coupling_size_MHz": 0.391, "highest_NQR_line_MHz": 0.11}, "O1": {"Vzz_1e21_V_per_m2": -6.25, "asymmetry": 0.46, "isotope": "17O", "quadrupole_coupling_size_MHz": 3.87, "highest_NQR_line_MHz": 1.12}, "O2": {"Vzz_1e21_V_per_m2": 2.83, "asymmetry": 0.42, "isotope": "17O", "quadrupole_coupling_size_MHz": 1.75, "highest_NQR_line_MHz": 0.51}, "O3": {"Vzz_1e21_V_per_m2": -3.34, "asymmetry": 1.0, "isotope": "17O", "quadrupole_coupling_size_MHz": 2.07, "highest_NQR_line_MHz": 0.548}}}, "ground_state": {"method": "r²SCAN", "program": "dft", "energy_above_hull_meV_per_atom": 148, "magnetic_order": "none"}, "notes_on_the_results": {"notes": ["Among the atoms of Bi, Vzz lies along 2 different directions.", "By Löwdin's projections, Bi's p orbital along the axis of Vzz holds 0.57 electrons, and the two across it 0.47 each on average. These counts move charge from anions to cations, so they compare only between sites with like neighbours, and to about 0.03 electron. In our tests an imbalance of under 0.2 electron followed the gradient poorly.", "Where the asymmetry is near 1, Vzz's sign and axis say little."]}, "run_times": {"this_property": ["r²SCAN single point with electric field gradients (16 atoms, 144 k-points, 800 eV cutoff): 22 s on 16 vCPUs (AMD EPYC).", "r²SCAN single point (16 atoms, 144 k-points): 14 s on 16 vCPUs (AMD EPYC).", "Together these used 9.6 vCPU-minutes."]}}